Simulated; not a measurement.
{"molecule": "MgCp2(NH3)", "what": "How amminebis(cyclopentadienyl)magnesium ionises, takes up an electron and breaks into ions, in the gas", "formula": "C10H13MgN", "ligands": {"Cp": "cyclopentadienyl", "NH3": "ammine"}, "about": "Each species is calculated as one molecule in vacuum, in its lowest form found. Molecules are chosen to fill series, and some have never been made.", "method": {"program": "PySCF 2.15.1, with density fitting. Our own code converges most of its orbitals, by direct minimisation, moves the atoms, and does some of its sums in a faster order.", "structures": "Relaxed in ωB97X-D3(BJ) and def2-TZVP (def2-SVP on C and H past 12 atoms), with core potentials beyond Kr, and with diffuse s and p functions for an anion. Differences of its forces gave the harmonic vibrations. Hirshfeld's charges and spins rest on spherical, spin-restricted Hartree–Fock atoms in their ground configurations, with fractional fillings.", "search": "A neutral's shapes, conformers and spins were searched with the learned potential OrbMol-v2, and then with DFT. Each ion was relaxed in its likely spins, first in def2-SVP, from the neutral's structure, from forms that the potential proposed and, with up to 8 atoms, from stretched and bent ones. It's the lowest form that any start reached, even if its bonds changed. Other isomers weren't searched for, and may lie lower.", "energies": "Differences of single points on those structures, with all electrons and scalar relativity (X2C), in x2c-TZVPPall with diffuse s, p and d functions (on H, x2c-TZVPall with a diffuse s). Each electronic state is the lowest found in ωB97X-D3(BJ), and the other methods start from it. Open shells are unrestricted, and so is a singlet where that was found to lower it. The main method is ωB97M-V, whose VV10 term is added after convergence, and B2GP-PLYP is a double hybrid. Each species has the spin that is lowest in ωB97M-V, unless all three other functionals put another lower. PBE0, and r²SCAN more so, tend to spread a hole or an extra electron too widely, which makes such ions too stable. An anion counts only if it holds its electron, in ωB97M-V and at its own structure, since the energy of one that doesn't depends on the basis.", "shared_terms": "Every method's value includes the same spin–orbit shift, from two-component X2C with Boettger's screening, in a split-valence basis, with 30% exact and 70% non-collinear Slater exchange, whose spin part is scaled where a transition metal's spin would otherwise change. In tests that scaling itself lowered a state by up to 0.14 eV (2% of an ionisation energy), and which states had it isn't recorded. The shift can also miss much of a degenerate level's lowering, which matters most in small radicals of heavy metals. Adiabatic values and thresholds are for 0 K, with the same unscaled zero-point energies. Vertical ones have none. An affinity is positive where the anion lies below the neutral.", "neutrals_whose_search_was_refined_in_PBE0-D3(BJ)_in_dft": ["MgCp2(NH3)", "Cp", "MgCp2", "NH3"]}, "checks_against_measurements": ["On 58 measured vertical ionisation energies of main-group molecules (all closed-shell, and mostly halides, hydrides and organics), ωB97M-V is off by a mean of 0.14 eV (1.3%), which passes the limit of 3% that was set beforehand, as do its trends. It had no case like this one, so this counts as unchecked.", "On 34 measured adiabatic ionisation energies of main-group molecules (mostly small hydrides, halides and alkyls, and none of Ga, In, Sn or Zn), ωB97M-V is off by a mean of 0.16 eV (1.6%), which passes the limit of 3% that was set beforehand, as do its trends. It had no case like this one, so this counts as unchecked.", "On 16 measured thresholds of dissociative ionisation (of halomethanes, three hydrides and three carbonyls), ωB97M-V is off by a mean of 0.25 eV (2.1%), which passes the limit of 3% that was set beforehand, as do its trends. It had no case like this one, so this counts as unchecked.", "Vertical affinities and the other thresholds have no check of their own."], "check_of_the_search": "120 of these molecules, of up to 25 atoms, were drawn at random and calculated again from other starts, with twice the search. Of 63 main-group ones, 59 kept their ionisation energies and adiabatic affinity within 0.05 eV (about 0.5% of an ionisation energy), and in 1 a value changed by over 0.2 eV or only one search found the ion. Of 57 with a transition metal, 54 kept their ionisation energies and adiabatic affinity within 0.05 eV (about 0.5% of an ionisation energy), and in none a value changed by over 0.2 eV or only one search found the ion.", "check_in_a_second_code": "Psi4 1.11 repeated ωB97M-V's single points for 56 small molecules drawn at random, from its own first guess and with no search for the electronic state. Of 99 adiabatic ionisation energies and affinities, 88 agree within 0.02 eV (about 0.2% of an ionisation energy, or 1% of an affinity), and 9 differ by over 0.1 eV. In 8 of those Psi4's total energies are the higher, as they would be if it stopped in a higher state. The median difference is 0.3 meV. ", "ionisation": {"vertical_ionisation_energy": {"eV": {"ωB97M-V": 7.53, "PBE0-D3(BJ)": 7.18, "r²SCAN-D4": 7.03, "B2GP-PLYP-D3(BJ)": 7.37}, "agreement": "They agree on its sign, and span 0.50 eV (7% of ωB97M-V's).", "of_which_eV": {"spin–orbit": 0.0}}, "adiabatic_ionisation_energy": {"eV": {"ωB97M-V": 7.15, "PBE0-D3(BJ)": 6.99, "r²SCAN-D4": 6.88, "B2GP-PLYP-D3(BJ)": 7.15}, "agreement": "They agree on its sign, and span 0.27 eV (4% of ωB97M-V's).", "of_which_eV": {"zero-point": -0.03, "spin–orbit": 0.0}}, "the_ion's_relaxation_from_the_neutral's_structure_in_ωB97M-V_eV": -0.35, "the_orbital_that_is_emptied_in_ωB97M-V": {"percent_on": {"C 2p": 98}, "rms_radius_Å": 2.6, "without_that_electron_it_is_a": "doublet"}}, "attachment": {"notes": ["At the neutral's structure, MgCp2(NH3)⁻ isn't bound in these calculations, so no vertical affinity is given.", "The lowest form found of MgCp2(NH3)⁻ doesn't hold its electron in ωB97M-V.", "With its dipole of 4.7 D in ωB97M-V, the neutral may hold an electron very weakly at its own structure, farther out than these bases reach."]}, "breaking": {"a_threshold_is": "The least energy that an electron has to bring, for two parts at rest in their lowest forms. An ion can appear later than that, since no barrier or rate of breaking is calculated, and attachment happens only at the molecule's resonances, which aren't calculated either. A negative threshold means that the step gives out energy. To break a bond into neutrals or an ion pair, an electron usually has to excite the molecule first, which can take several eV more than the energy given. Only the breaks that are listed were calculated, and another, such as one within a ligand or the loss of H2 or HX, may need less.", "breaks": [{"parts": [{"species": "MgCp(NH3)", "name": "ammine(cyclopentadienyl)magnesium", "spins": {"MgCp(NH3)": "doublet", "MgCp(NH3)⁺": "singlet", "MgCp(NH3)⁻": "singlet"}, "in_ωB97M-V_eV": {"adiabatic ionisation energy": 4.57, "adiabatic electron affinity, to MgCp(NH3)⁻ (as loosely held pieces)": 0.89}, "notes": ["MgCp(NH3)⁻ has 1 stretched or broken Mg–N bond (5.98 Å). Without the long bond, its pieces are C5H5Mg (Hirshfeld charge -0.96) and NH3 (Hirshfeld charge -0.04).", "In the search's def2-SVP, the lowest form with the neutral's bonds is a singlet 0.6 eV higher, which may not be a minimum."]}, {"species": "Cp", "name": "cyclopentadienyl radical", "spins": {"Cp": "doublet", "Cp⁺": "triplet", "Cp⁻": "singlet"}, "in_ωB97M-V_eV": {"adiabatic ionisation energy": 8.32, "adiabatic electron affinity": 1.78}}], "thresholds": [{"bond dissociation energy at 0 K": "MgCp2(NH3) → MgCp(NH3) + Cp", "eV": {"ωB97M-V": 3.51, "PBE0-D3(BJ)": 3.25, "r²SCAN-D4": 3.23, "B2GP-PLYP-D3(BJ)": 3.43}, "agreement": "They agree on its sign, and span 0.28 eV (8% of ωB97M-V's).", "of_which_eV": {"zero-point": -0.18, "spin–orbit": 0.0}}, {"dissociative ionisation": "e⁻ + MgCp2(NH3) → MgCp(NH3)⁺ + Cp + 2 e⁻", "eV": {"ωB97M-V": 8.08, "PBE0-D3(BJ)": 8.01, "r²SCAN-D4": 8.01, "B2GP-PLYP-D3(BJ)": 8.09}, "agreement": "They agree on its sign, and span 0.08 eV (1% of ωB97M-V's).", "of_which_eV": {"zero-point": -0.12, "spin–orbit": 0.0}, "dissociation_energy_of_MgCp2(NH3)⁺_into_these_in_ωB97M-V_eV": 0.93}, {"dissociative ionisation": "e⁻ + MgCp2(NH3) → MgCp(NH3) + Cp⁺ + 2 e⁻", "eV": {"ωB97M-V": 11.82, "PBE0-D3(BJ)": 11.49, "r²SCAN-D4": 11.43, "B2GP-PLYP-D3(BJ)": 11.62}, "agreement": "They agree on its sign, and span 0.39 eV (3% of ωB97M-V's).", "of_which_eV": {"zero-point": -0.1, "spin–orbit": 0.0}, "dissociation_energy_of_MgCp2(NH3)⁺_into_these_in_ωB97M-V_eV": 4.68}, {"dissociative attachment": "e⁻ + MgCp2(NH3) → MgCp(NH3)⁻ (as loosely held pieces) + Cp", "eV": {"ωB97M-V": 2.61, "PBE0-D3(BJ)": 2.54, "r²SCAN-D4": 2.69, "B2GP-PLYP-D3(BJ)": 2.67}, "agreement": "They agree on its sign, and span 0.15 eV (6% of ωB97M-V's).", "of_which_eV": {"zero-point": -0.26, "spin–orbit": 0.0}}, {"dissociative attachment": "e⁻ + MgCp2(NH3) → MgCp(NH3) + Cp⁻", "eV": {"ωB97M-V": 1.72, "PBE0-D3(BJ)": 1.51, "r²SCAN-D4": 1.55, "B2GP-PLYP-D3(BJ)": 1.6}, "agreement": "They agree on its sign, and span 0.21 eV (12% of ωB97M-V's).", "of_which_eV": {"zero-point": -0.18, "spin–orbit": 0.0}}, {"ion pair": "e⁻ + MgCp2(NH3) → MgCp(NH3)⁺ + Cp⁻ + e⁻", "eV": {"ωB97M-V": 6.3, "PBE0-D3(BJ)": 6.28, "r²SCAN-D4": 6.32, "B2GP-PLYP-D3(BJ)": 6.26}, "agreement": "They agree on its sign, and span 0.06 eV (1% of ωB97M-V's).", "of_which_eV": {"zero-point": -0.11, "spin–orbit": 0.0}}]}, {"parts": [{"species": "MgCp2", "name": "bis(cyclopentadienyl)magnesium", "spins": {"MgCp2": "singlet", "MgCp2⁺": "doublet", "MgCp2⁻": "doublet"}, "in_ωB97M-V_eV": {"adiabatic ionisation energy": 8.0, "adiabatic electron affinity": -0.42}}, {"species": "NH3", "name": "ammonia", "spins": {"NH3": "singlet", "NH3⁺": "doublet"}, "in_ωB97M-V_eV": {"adiabatic ionisation energy": 10.12}, "notes": ["No form of NH3⁻ was found that holds its electron and lies less than 1 eV above NH3, in ωB97X-D3(BJ) and without zero-point energy."]}], "thresholds": [{"bond dissociation energy at 0 K": "MgCp2(NH3) → MgCp2 + NH3", "eV": {"ωB97M-V": 0.37, "PBE0-D3(BJ)": 0.36, "r²SCAN-D4": 0.36, "B2GP-PLYP-D3(BJ)": 0.35}, "agreement": "They agree on its sign, and span 0.02 eV (5% of ωB97M-V's).", "of_which_eV": {"zero-point": -0.08, "spin–orbit": 0.0}}, {"dissociative ionisation": "e⁻ + MgCp2(NH3) → MgCp2⁺ + NH3 + 2 e⁻", "eV": {"ωB97M-V": 8.36, "PBE0-D3(BJ)": 8.16, "r²SCAN-D4": 8.03, "B2GP-PLYP-D3(BJ)": 8.36}, "agreement": "They agree on its sign, and span 0.33 eV (4% of ωB97M-V's).", "of_which_eV": {"zero-point": -0.16, "spin–orbit": 0.0}, "dissociation_energy_of_MgCp2(NH3)⁺_into_these_in_ωB97M-V_eV": 1.21}, {"dissociative ionisation": "e⁻ + MgCp2(NH3) → MgCp2 + NH3⁺ + 2 e⁻", "eV": {"ωB97M-V": 10.49, "PBE0-D3(BJ)": 10.37, "r²SCAN-D4": 10.29, "B2GP-PLYP-D3(BJ)": 10.4}, "agreement": "They agree on its sign, and span 0.20 eV (2% of ωB97M-V's).", "of_which_eV": {"zero-point": -0.12, "spin–orbit": 0.0}, "dissociation_energy_of_MgCp2(NH3)⁺_into_these_in_ωB97M-V_eV": 3.34}, {"dissociative attachment": "e⁻ + MgCp2(NH3) → MgCp2⁻ + NH3", "eV": {"ωB97M-V": 0.79, "PBE0-D3(BJ)": 0.61, "r²SCAN-D4": 0.62, "B2GP-PLYP-D3(BJ)": 0.68}, "agreement": "They agree on its sign, and span 0.18 eV (23% of ωB97M-V's).", "of_which_eV": {"zero-point": -0.19, "spin–orbit": 0.0}}, {"ion pair": "e⁻ + MgCp2(NH3) → MgCp2⁻ + NH3⁺ + e⁻", "eV": {"ωB97M-V": 10.91, "PBE0-D3(BJ)": 10.63, "r²SCAN-D4": 10.55, "B2GP-PLYP-D3(BJ)": 10.73}, "agreement": "They agree on its sign, and span 0.36 eV (3% of ωB97M-V's).", "of_which_eV": {"zero-point": -0.24, "spin–orbit": 0.0}}]}], "notes": ["In ωB97M-V the lowest dissociative ionisation here is e⁻ + MgCp2(NH3) → MgCp(NH3)⁺ + Cp + 2 e⁻, at 8.08 eV. It's the lowest in the other methods too.", "In ωB97M-V the lowest dissociative attachment here is e⁻ + MgCp2(NH3) → MgCp2⁻ + NH3, at 0.79 eV. It's the lowest in the other methods too."]}, "structures": [{"species": "MgCp2(NH3)", "spin": "singlet", "in_ωB97X-D3(BJ)": {"parts": [{"part": "Mg", "count": 1, "Hirshfeld_charge_e": 0.48}, {"part": "Cp", "count": 1, "distances_Å": {"Mg–C": [2.358, 2.359, 2.454, 2.457, 2.533]}, "Hirshfeld_charge_e": -0.34}, {"part": "Cp", "count": 1, "distances_Å": {"Mg–C": [2.375, 2.399, 2.401, 2.46, 2.462]}, "Hirshfeld_charge_e": -0.33}, {"part": "NH3", "count": 1, "distances_Å": {"Mg–N": 2.201}, "Hirshfeld_charge_e": 0.2}], "angles_degrees": {"Cp–Mg–Cp": [147], "Cp–Mg–N": [105, 108]}, "zero_point_energy_eV": 5.615, "atoms_Å": "Mg 0.000 0.000 0.000; C 0.870 1.931 -1.244; C 2.040 1.263 -0.810; C 2.035 1.231 0.606; C 0.874 1.921 1.053; C 0.154 2.353 -0.090; H 0.590 2.139 -2.280; H 2.815 0.844 -1.456; H 2.810 0.805 1.246; H 0.589 2.090 2.092; H -0.782 2.912 -0.084; C -1.895 -1.553 -0.242; C -2.389 -0.246 0.016; C -1.972 0.129 1.318; C -1.199 -0.932 1.856; C -1.161 -1.976 0.894; H -2.073 -2.132 -1.151; H -3.009 0.350 -0.655; H -2.192 1.075 1.814; H -0.745 -0.956 2.848; H -0.667 -2.942 1.022; N 1.047 -1.469 -1.261; H 1.986 -1.622 -0.905; H 0.573 -2.364 -1.312; H 1.150 -1.105 -2.204"}}, {"species": "MgCp2(NH3)⁺", "spin": "doublet", "⟨S²⟩_in_ωB97M-V": 0.76, "starts_relaxed": {"by the learned potential": 26, "by DFT": 2}, "in_ωB97X-D3(BJ)": {"parts": [{"part": "Mg", "count": 1, "Hirshfeld_charge_e": 0.51, "Hirshfeld_spin": 0.02}, {"part": "Cp", "count": 1, "distances_Å": {"Mg–C": [2.307, 2.308, 2.322, 2.323, 2.345]}, "Hirshfeld_charge_e": -0.12, "Hirshfeld_spin": 0.1}, {"part": "Cp", "count": 1, "distances_Å": {"Mg–C": [2.566, 2.579, 2.603, 2.614, 2.637]}, "Hirshfeld_charge_e": 0.34, "Hirshfeld_spin": 0.86}, {"part": "NH3", "count": 1, "distances_Å": {"Mg–N": 2.142}, "Hirshfeld_charge_e": 0.27, "Hirshfeld_spin": 0.01}], "angles_degrees": {"Cp–Mg–Cp": [134], "Cp–Mg–N": [106, 120]}, "zero_point_energy_eV": 5.583, "atoms_Å": "Mg 0.000 0.000 0.000; C 1.874 1.321 -0.491; C 1.652 1.353 0.912; C 0.390 1.969 1.140; C -0.175 2.297 -0.130; C 0.741 1.885 -1.137; H 2.774 0.953 -0.986; H 2.353 1.030 1.683; H -0.037 2.206 2.115; H -1.112 2.830 -0.299; H 0.623 2.042 -2.210; C -1.542 -1.819 1.069; C -2.163 -1.491 -0.236; C -2.589 -0.179 -0.196; C -2.298 0.330 1.124; C -1.608 -0.702 1.872; H -1.144 -2.796 1.351; H -2.293 -2.189 -1.065; H -3.111 0.364 -0.984; H -2.602 1.302 1.513; H -1.271 -0.615 2.905; N 0.959 -1.672 -0.933; H 1.860 -1.819 -0.479; H 0.502 -2.580 -0.973; H 1.180 -1.416 -1.895"}}], "run_times": ["ωB97X-D3(BJ) relaxations of a neutral species, with its vibrations, and its single points in four functionals and with spin–orbit coupling, and its ions at that structure, its Hartree–Fock orbitals and its dipole in small fields, in PySCF, 2 runs (21 to 25 atoms): 926 to 1,203 s each on 16 vCPUs (AMD EPYC, Intel Xeon).", "search over the ions' shapes, conformers and spins, with the learned potential OrbMol-v2, 5 runs (4 to 25 atoms): 15 to 246 s each on 4 vCPUs (AMD EPYC).", "ωB97X-D3(BJ) relaxations of a cation, with its vibrations, and its single points in four functionals and with spin–orbit coupling, in PySCF, 2 runs (21 to 25 atoms): 852 to 2,043 s each on 16 vCPUs (AMD EPYC, Intel Xeon).", "ωB97X-D3(BJ) relaxations of an anion, in PySCF (25 atoms): 1,372 s on 16 vCPUs (AMD EPYC).", "search over shapes, conformers and spins, with the learned potential OrbMol-v2 (15 atoms): 64 s on 4 vCPUs (AMD EPYC).", "ωB97X-D3(BJ) relaxations of a neutral species, with its vibrations, and its single points in four functionals and with spin–orbit coupling, and its ions at that structure, its Hartree–Fock orbitals and its dipole in small fields, in PySCF (15 atoms): 819 s on 8 vCPUs (AMD EPYC).", "ωB97X-D3(BJ) relaxations of a cation, with its vibrations, and its single points in four functionals and with spin–orbit coupling, in PySCF (15 atoms): 423 s on 8 vCPUs (AMD EPYC).", "ωB97X-D3(BJ) relaxations of an anion, with its vibrations, and its single points in four functionals and with spin–orbit coupling, in PySCF (15 atoms): 919 s on 8 vCPUs (AMD EPYC).", "ωB97X-D3(BJ) relaxations of a neutral species, with its vibrations, and its single points in four functionals and with spin–orbit coupling, and its ions at that structure, its Hartree–Fock orbitals and its dipole in small fields, in PySCF, 2 runs (4 to 10 atoms): 23 to 519 s each on 4 vCPUs (AMD EPYC).", "ωB97X-D3(BJ) relaxations of a cation, with its vibrations, and its single points in four functionals and with spin–orbit coupling, in PySCF, 2 runs (4 to 10 atoms): 30 to 537 s each on 4 vCPUs (AMD EPYC).", "ωB97X-D3(BJ) relaxations of an anion, with its vibrations, and its single points in four functionals and with spin–orbit coupling, in PySCF (10 atoms): 441 s on 4 vCPUs (AMD EPYC).", "ωB97X-D3(BJ) relaxations of an anion, with its vibrations, and its single points in four functionals and with spin–orbit coupling, in PySCF (21 atoms): 1,180 s on 16 vCPUs (AMD EPYC).", "ωB97X-D3(BJ) relaxations of an anion, in PySCF (4 atoms): 21 s on 4 vCPUs (AMD EPYC)."]}